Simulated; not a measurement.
{"material": "amorphous Ti₅₀Zr₃₂La₁₈ oxide", "nominal_atomic_percent": {"La": 6.19, "O": 65.64, "Ti": 17.18, "Zr": 11.0}, "how_its_cells_were_made": "The learned potential PET-MAD-S 1.6 cooled 6 melts of about 99 atoms (starting temperature 3600 to 4000 K) at 78 to 87 K/ps, with its pressure corrected to DFT's, to 45% of their starting temperature, and then to 300 K in a few ps. VASP, in r²SCAN+rVV10 without spin, then relaxed each glass's atoms and volume at 0 K. Springs kept the hot anions from pairing. So fast a quench leaves more disorder than a real glass has, and the composition may really crystallise or unmix.", "cell": "Number 2 of 6. One cell's values scatter about the glass's.", "atoms_in_the_cell": {"La": 6, "O": 65, "Ti": 17, "Zr": 11}, "structure": {"method": "A learned potential's quench, last relaxed in r²SCAN+rVV10 by our DFT code.", "cubic_cell_side_angstrom": 10.688, "positions_angstrom": {"La": [[9.96, 5.31, 3.06], [10.43, 7.16, 9.38], [5.46, 1.84, 9.19], [3.42, 0.2, 1.37], [4.72, 7.14, 6.5], [1.43, 1.58, 8.64]], "O": [[10.3, 10.18, 2.58], [0.02, 2.16, 10.67], [1.16, 9.0, 5.11], [7.09, 6.41, 8.03], [1.36, 3.94, 8.21], [6.73, 0.92, 7.42], [8.09, 1.47, 9.54], [6.66, 8.83, 7.02], [5.16, 10.44, 2.87], [7.42, 9.56, 4.18], [2.66, 2.89, 10.26], [6.86, 1.5, 3.64], [8.4, 5.92, 5.23], [3.51, 6.73, 2.71], [10.64, 3.77, 4.98], [9.42, 7.4, 0.97], [6.26, 7.23, 4.72], [3.57, 8.4, 4.84], [3.37, 0.32, 9.58], [4.37, 2.5, 2.8], [1.92, 4.04, 2.98], [6.76, 6.88, 10.55], [9.18, 8.57, 5.91], [5.19, 2.48, 5.44], [2.06, 6.43, 9.62], [3.54, 9.26, 7.37], [10.31, 5.94, 7.06], [2.92, 5.03, 0.87], [2.94, 0.75, 4.32], [3.21, 5.39, 7.1], [5.88, 9.89, 9.44], [10.5, 4.63, 0.68], [10.63, 1.16, 4.77], [1.55, 1.5, 2.0], [8.33, 8.89, 9.41], [7.82, 3.86, 3.43], [1.32, 6.4, 5.07], [2.03, 9.02, 2.52], [6.02, 4.86, 6.23], [3.74, 8.72, 0.28], [7.35, 9.38, 1.25], [5.67, 1.49, 0.76], [9.93, 10.45, 0.08], [2.5, 3.24, 5.58], [1.02, 6.82, 2.34], [3.98, 3.07, 7.87], [4.27, 5.04, 4.52], [5.53, 4.73, 2.32], [7.11, 3.71, 8.49], [1.68, 0.34, 6.65], [10.15, 2.63, 2.71], [8.88, 5.32, 9.3], [0.46, 8.47, 7.5], [5.02, 4.68, 9.79], [0.95, 8.42, 0.31], [8.18, 3.08, 6.12], [7.57, 6.59, 2.77], [9.6, 3.15, 8.11], [4.9, 7.6, 8.81], [8.49, 0.59, 5.78], [8.26, 1.08, 1.57], [7.41, 3.93, 0.43], [9.72, 7.72, 3.58], [4.99, 10.55, 5.56], [9.96, 0.57, 7.84]], "Ti": [[8.49, 1.69, 7.56], [10.2, 1.0, 1.59], [7.67, 7.54, 1.25], [8.24, 10.49, 10.43], [2.21, 7.76, 3.84], [4.17, 9.31, 9.24], [8.12, 7.73, 4.55], [3.71, 4.9, 2.73], [6.94, 10.51, 2.71], [6.72, 5.12, 9.68], [4.74, 1.3, 4.16], [6.73, 8.12, 8.8], [4.34, 3.85, 6.25], [6.73, 10.35, 6.07], [2.99, 9.98, 5.8], [0.08, 8.49, 1.95], [0.07, 7.53, 6.07]], "Zr": [[1.41, 3.44, 1.05], [9.18, 3.47, 10.09], [8.31, 4.89, 7.18], [6.42, 2.89, 1.95], [10.45, 10.35, 6.11], [1.45, 2.29, 4.06], [6.42, 5.29, 4.22], [3.05, 4.68, 9.19], [8.84, 2.3, 4.43], [1.26, 4.68, 6.34], [2.53, 7.18, 0.82]]}}, "density": {"method": "The volume that VASP's r²SCAN+rVV10 gave after the learned potential's quench.", "known_error": "It was 4% from the measured density (root mean square) in 45 oxide glasses and dense films.", "g_per_cm3": 5.02}, "thermal_conductivity": {"method": "Calculated by the harmonic theory of Allen and Feldman, in r²SCAN+rVV10 without spin, by our plane-wave PAW DFT code. That relaxed the cell's atoms again at its volume, to 0.003 eV/Å, and found its force constants by perturbation theory, at 500 eV and Γ. They were interpolated to 4×4×4 wavevectors, with the long-ranged forces of the Born charges. A mode's diffusivity sums its couplings to the others by the heat flux, and we gave that sum's delta function a Gaussian's standard deviation of 1.2 meV, which is four spacings of the lower half of the modes. The modes have Bose–Einstein statistics, and the structure is frozen at every temperature. Anharmonicity, the long free paths of sound waves, any electrons' heat and a film's interfaces are left out.", "known_error": "It usually reads low, and it failed its check on films. For about 55 bulk oxide glasses at room temperature, it gave a median 0.8 of the measured value, and 0.65 to 1.1 for eight in ten. About a quarter of those were measured as diffusivities, which we multiplied by our own heat capacities. For 19 oxide and nitride films the median was 0.8 too, but that range was 0.5 to 1.6, and it predicted the changes between one laboratory's films no better than assuming none. In–Zn and In–Ga–Zn oxides read 0.45 to 0.75, and no oxide of Hf or Zr could be checked. Other temperatures are nearly unchecked, and the cold values can be much lower still, as Si₃N₄'s was at 100 K.", "at_300_k_w_per_m_k": 0.972, "along_x_y_and_z_at_300_k_w_per_m_k": [0.937, 0.967, 1.01], "by_temperature_w_per_m_k": {"100 K": 0.448, "150 K": 0.646, "200 K": 0.792, "250 K": 0.897, "300 K": 0.972, "400 K": 1.06, "500 K": 1.12, "600 K": 1.15}}, "dielectric_response": {"method": "Perturbation theory in r²SCAN+rVV10 by our DFT code, on a shifted 2×2×2 mesh, with the ions' part from the harmonic modes at Γ. One soft mode can dominate that part in a cell.", "known_error": "These weren't themselves checked against measurements. In 356 oxide cells both constants were a median 2% above those of a method in VASP, whose static constant erred by about 25% against measured oxides. That one was 1.6 to 1.8 times too high for five of nine films with much La or Zr, and only 0.4 to 0.6 of the four highest measured constants, those of Nb₂O₅, SrTa₂O₆, LaLuO₃ and a bismuth borate.", "electronic_dielectric_constant": 4.99, "static_dielectric_constant": 26.7, "mean_born_charges_e": {"La": 4.45, "O": -2.58, "Ti": 4.95, "Zr": 5.15}}, "run_times": ["r²SCAN+rVV10 relaxation, perturbation theory with a field and Allen–Feldman sums in our DFT code (99 atoms): 567 s on 16 vCPUs (AMD EPYC)."]}